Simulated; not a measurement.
{"formula": "CaNi2In2", "space_group": "C2/m", "property": "plasma frequency and Fermi velocity", "method": {"name": "r²SCAN", "program": "The DFT code and BoltzTraP2 26.3.1", "known_error": "In our tests on 28 metals, its plasma frequencies missed the measured ones by 13% in the median and were mostly too high, most of all in the magnets Fe and FeSn, at 1.7 and 2.6 times the measured."}, "notes": ["BoltzTraP2 interpolated the bands from 5005 irreducible k-points. The sums over the Fermi surface are at 300 K, without spin–orbit coupling. The plasma frequency is Drude's, unscreened. All electrons are taken to have one mean free path λ, which isn't calculated. Correlations that make electrons heavier are left out."], "structure": {"cell": {"a": 10.238, "b": 4.035, "c": 4.997, "beta": 103.76}, "sites": [["Ca", "2a", 0, 0, 0], ["Ni", "4i", 0.2652, 0, 0.8824], ["In", "4i", 0.3481, 0, 0.4208]], "relaxed_in": "r²SCAN", "starting_structure": "a calculated one from the Alexandria database"}, "values": {"plasma_frequency_eV": 4.21, "rms_fermi_velocity_1e5_m_per_s": 4.88, "resistivity_times_mean_free_path_1e-16_ohm_m2": 14.7, "lowest_plasma_frequency_eV": 3.08, "highest_plasma_frequency_eV": 4.86, "resistivity_times_mean_free_path_along_best_axis_1e-16_ohm_m2": 11.8, "resistivity_times_mean_free_path_along_worst_axis_1e-16_ohm_m2": 26.6}, "ground_state": {"method": "r²SCAN", "program": "dft", "energy_above_hull_meV_per_atom": 64, "magnetic_order": "none"}, "notes_on_the_results": {"notes": ["The plasma frequency is 4.86 eV at 19° from the normal to the ab plane, 4.48 along b and 3.08 at 19° from a, with a root mean square of 4.21. On their own k-mesh, these sums have 0.57 states per eV and atom at the Fermi level.", "The resistivity times λ is 11.8 × 10⁻¹⁶ Ω m² at 18° from the normal to the ab plane, 12.3 along b and 26.6 at 18° from a, with a harmonic mean of 14.7."]}, "run_times": {"this_property": ["r²SCAN single point with band energies (5 atoms, 480 k-points, bands at 216 k-points): 18 s on 4 vCPUs (AMD EPYC).", "r²SCAN single point with band energies, 8 runs (5 atoms, 480 k-points): from 9 s (bands at 320 k-points) to 21 s (bands at 1,668 k-points) on 16 vCPUs, summing to 1.7 min.", "BoltzTraP2, band interpolation and Boltzmann transport, 3 runs (5 atoms, 4 bands): from 4 s (216 irreducible k-points) to 16 s (1,614 irreducible k-points) on 4 vCPUs (AMD EPYC), summing to 26 s.", "BoltzTraP2, band interpolation and Boltzmann transport (5 atoms, 4 bands, 5,005 irreducible k-points): 57 s on 32 vCPUs (Intel Xeon).", "Together these used 60 vCPU-minutes."]}}